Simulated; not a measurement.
{"formula": "Sr2MgSnO5", "space_group": "Cmc2_1", "property": "Mössbauer parameters", "of": {"nucleus": "119Sn"}, "method": {"name": "r²SCAN", "program": "dft", "known_error": "In our tests its isomer shifts missed 27 measured ones by 0.12 mm/s on average, and its splittings were typically a quarter off, and too large for tin(II)."}, "notes": ["The parameters are for atoms at rest. Velocities are for the γ ray of 23.87 keV. The splitting has the sign of eQVzz, for the excited level's tabulated quadrupole moment Q of −132 mb (Stone, IAEA, INDC(NDS)-0833, 2021).", "The isomer shift is against CaSnO₃ or SnO₂, from the density at the nucleus by a straight line that is fitted to the measured shifts of 27 sites. How well it ranks similar crystals hasn't been tested.", "Spin–orbit coupling is left out, which can move the gradients at and beside Sn. In our tests it moved some heavy elements' by next to nothing, and Bi's in Bi₂Se₃ by over half.", "Where the asymmetry is near 1, the signs and Vzz's axis say little.", "The remaining notes are on the crystal's structure and ground state.", "The gap in r²SCAN is typically 20 to 30% too narrow, by our tests."], "values": {"sites": {"Sn": {"isomer_shift_mm_per_s": 0.33, "quadrupole_splitting_mm_per_s": -1.07, "Vzz_1e21_V_per_m2": 11.4, "asymmetry": 0.94, "Vzz_axis": "at 87° to its shortest bond (to O)"}}}, "structure": {"cell": {"a": 3.326, "b": 13.493, "c": 11.055}, "sites": [["Sr", "4a", 0, 0.0913, 0], ["Sr", "4a", 0, 0.1382, 0.3762], ["Mg", "4a", 0, 0.4681, 0.2242], ["Sn", "4a", 0, 0.2161, 0.6567], ["O", "4a", 0, 0.064, 0.6375], ["O", "4a", 0, 0.2747, 0.0297], ["O", "4a", 0, 0.3069, 0.2744], ["O", "4a", 0, 0.3667, 0.6795], ["O", "4a", 0, 0.4945, 0.8922]], "relaxed_in": "r²SCAN", "starting_structure": "a calculated one from the Alexandria database"}, "ground_state": {"method": "r²SCAN", "program": "dft", "energy_above_hull_meV_per_atom": 108, "magnetic_order": "none"}, "notes_on_the_results": {"notes": ["By Löwdin's projections, Sn's valence shell holds 0.84 s and 1.52 p electrons, of which the p orbital along the axis of Vzz holds 0.50 electrons, and the two across it 0.51 each on average. These counts move charge from anions to cations, so they compare only between sites with like neighbours, and to about 0.03 electron. In our tests an imbalance of under 0.2 electron followed the gradient poorly. In a few test crystals an s electron was worth about +3.6 mm/s of shift, and a p electron −0.4."]}, "run_times": {"this_property": ["r²SCAN single point with electric field gradients (18 atoms, 180 k-points): 43 s on 4 vCPUs (AMD EPYC).", "r²SCAN single point (18 atoms, 180 k-points): 53 s on 4 vCPUs (AMD EPYC).", "Together these used 6.4 vCPU-minutes."]}}